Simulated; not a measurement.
{"property": "adsorption energy", "adsorbate": "HCOOH", "adsorbate_name": "formic acid", "adsorbate_formula": "CH2O2", "surface": "bare bixbyite Y₂O₃(111)", "series": ["Adsorption of HCOOH on bare oxides, changing the oxide", "Adsorption of HCOOH on bixbyite Y₂O₃(111), changing how the surface is ended"], "definition": "The energy of the slab with one adsorbate, less those of the relaxed clean slab and the free adsorbate, so that a negative one means binding. It has no zero-point, thermal or spin–orbit term.", "method": "Plane-wave PAW DFT, with a dipole correction and Gaussian smearing of 0.01 eV, extrapolated to none. r²SCAN+rVV10 relaxed the slabs at a cutoff of 570 eV with the Γ point. rev-vdW-DF2, RPBE-D3, HSE06-D3 and ωB97M-V are self-consistent single points on those structures, at 510 eV (570 for ωB97M-V). D3 is the dftd3 library's, with zero damping for RPBE and Becke–Johnson damping for HSE06. The free adsorbate is in a box, at Γ. The DFT code's cutoffs are the middle of a smooth edge, and its single points have its search for lower electronic states. The slab's runs have no spin, and that with the adsorbate was tested for a magnetic state.", "slab": "The slab was cut from the bulk crystal, with 3 trilayers, of which the lowest is held. Its back is bare and relaxed. Its cell has 72 O and 48 Y, and one adsorbate on one side, which is 0.52 per nm².", "search": "The learned potential PET-MAD with D3 proposed poses from 80 starts and 48 further moves, and a second search proposed other sites for a product. DFT took a few steps in 13 trials, and went on to relax 7. The search was for the whole molecule, and didn't look for its reactions, whose products may lie much lower. Starts were put in contact, so a barrier may lie between the gas and a structure here.", "known_errors": "Against 25 measured energies of small molecules on bare MgO, TiO₂ and ZnO, r²SCAN+rVV10 passed our check. It missed them by 0.12 eV on average (20% of their mean), always binding too strongly, and changes between like cases by 0.08 eV (23%). The other methods' errors in the energies were 9% in rev-vdW-DF2, 17% in RPBE-D3, 24% in HSE06-D3 and 19% in ωB97M-V. In 76 adsorptions of molecules on silicon and, less often, its oxide and nitride, mostly weak ones, the mean differences from our values corrected to CCSD(T) were 8% (0.05 eV) for r²SCAN+rVV10, 10% for rev-vdW-DF2, 12% for ωB97M-V, 15% for RPBE-D3 and 17% for HSE06-D3. In 70 random cases, two searches that were at least as thorough as this one differed by over 0.05 eV in five (by up to 1.2 eV, or about 50%), and in a sixth only one of them found a minimum with the molecule whole. So a lower structure is missed in a few per cent or more. In 25 cases, 1.3 to 2 times the area moved the energy by 0.02 eV on average (1%), and 0.19 at most. In 27 cases on nine crystalline faces, a slab half as thick again moved it by 0.01 eV on average (1%) and 0.08 at most, but on rutile TiO₂(110) the thickness moved it by up to 0.3 eV (12%).", "adsorption_energy_eV": {"r²SCAN+rVV10": -1.64, "rev-vdW-DF2": -1.39, "RPBE-D3": -1.08, "HSE06-D3": -1.69, "ωB97M-V": -1.68}, "agreement": "The 5 functionals agree on the sign. They span 0.61 eV, or 37% of r²SCAN+rVV10's value.", "lower_product_from_another_start": {"about": "So in r²SCAN+rVV10 the whole adsorbate is at best metastable. The barrier to this wasn't calculated and may be high, and other products may lie lower.", "binding": "It is split into CHO2 (bonded to the surface's Y) and H (bonded to the surface's O). Within the adsorbate 1 O–H bond opened.", "energy_from_the_same_zero_eV": {"r²SCAN+rVV10": -3.45, "rev-vdW-DF2": -3.14, "RPBE-D3": -2.89, "HSE06-D3": -3.43, "ωB97M-V": -3.62}}, "log10_of_the_desorption_rate_per_s": {"about": "Only an estimate, which takes the binding energy for the barrier. Its prefactor of 1e16 per second is assumed, and could be off by two or three powers of ten. Each 0.1 eV of error in the energy is about another, and r²SCAN+rVV10 mostly binds too strongly, so the true rate is probably higher, and may lie outside the range. A reaction may come first.", "150 °C": {"r²SCAN+rVV10": -4, "range_over_the_functionals": [-4, 3]}, "300 °C": {"r²SCAN+rVV10": 2, "range_over_the_functionals": [1, 7]}}, "in_r²SCAN+rVV10": {"geometry": {"about": "A bond here is a distance within 0.4 Å of the sum of two covalent radii, or 0.3 Å with H.", "binding": "2 of its O are each bonded to 1 Y of the surface; its C is bonded to 1 O of the surface.", "bonds_to_the_surface": {"adsorbate O (which had bonds to 1 C) to surface Y (which had bonds to 5 O)": {"ang": [2.27], "bond_index_ICOBI": [0.45]}, "adsorbate O (which had bonds to 1 C and 1 H) to surface Y (which had bonds to 5 O)": {"ang": [2.42], "bond_index_ICOBI": [0.29]}, "adsorbate C (which had bonds to 1 H and 2 O) to surface O (which had bonds to 3 Y)": {"ang": [1.42], "bond_index_ICOBI": [0.92]}}, "height_of_its_lowest_C_over_the_outermost_O_ang": 1.03, "its_most_changed_bonds_free_and_adsorbed_ang": {"C–O": [[1.343, 1.535], [1.197, 1.312]], "O–H": [[0.97, 0.962]], "C–H": [[1.098, 1.1]]}, "largest_move_in_the_slab_but_for_H_ang": {"O": 0.22}, "shortest_distance_to_its_periodic_images_ang": 12.54}, "parts_of_the_energy_eV": {"straining_the_slab": 0.71, "straining_the_adsorbate": 2.44, "joining_the_two_in_those_shapes": -4.79}, "rVV10's_term_within_the_whole_eV": -0.21, "bader_charges_e": {"net_on_the_adsorbate's_atoms": -0.28, "at_its_closest_bonds_before_and_after": {"adsorbate O (which had bonds to 1 C)": [-1.21, -1.33], "adsorbate O (which had bonds to 1 C and 1 H)": [-1.15, -1.14], "surface Y (which had bonds to 5 O)": [2.17, 2.21], "adsorbate C (which had bonds to 1 H and 2 O)": [1.7, 1.58]}}, "dipole_of_the_free_adsorbate_debye": 1.55, "shift_of_the_vacuum_level_on_adsorption_eV": 0.18, "vibrations": {"about": "Harmonic and unscaled. The slab is fixed but for atoms bonded to the adsorbate (unless 6.5 or more times as heavy as their partner), so some modes are partly the slab's. The zero-point change is with all of it fixed. The adsorbed list has only modes with over 12% of their kinetic energy on the adsorbate. Modes against the surface are rough, and those under 100 cm⁻¹ aren't listed.", "free_per_cm": [3706, 3030, 1809, 1400, 1300, 1117, 1044, 693, 631], "adsorbed_per_cm": [3815, 2955, 1380, 1308, 1261, 1130, 939, 782, 703, 568, 494, 337, 333, 287, 261, 247, 172, 148, 121, 100], "change_of_zero_point_energy_on_adsorption_eV": 0.05}, "other_relaxed_structures": [{"binding": "2 of its O are each bonded to 1 Y of the surface; its C is bonded to 1 O of the surface.", "closest_bonds": ["adsorbate O (which had bonds to 1 C) to surface Y (which had bonds to 5 O), 2.24 Å", "adsorbate O (which had bonds to 1 C and 1 H) to surface Y (which had bonds to 6 O), 2.52 Å"], "energy_from_the_same_zero_eV": -1.58}], "structure": {"about": "In Å, from the slab's nearest atom, with z along the outward normal.", "cell_ang": [[14.966, 0.0, 0.0], [-7.483, 12.961, 0.0], [0.0, 0.0, 25.0]], "adsorbate": ["O -0.88 1.47 1.52", "C 0.30 0.53 1.28", "O 1.44 1.20 1.31", "H -0.51 2.17 2.07", "H 0.18 -0.25 2.05"], "nearest_atoms_of_the_slab": ["O 0.00 0.00 0.00", "Y 1.86 1.24 -0.93", "Y -1.76 1.35 -0.73", "O 0.12 2.71 -1.18", "Y 0.48 -2.09 -0.84", "O -3.52 0.09 -0.24", "O 3.78 2.22 -1.17", "O 2.39 -0.85 -1.51", "O -1.49 -2.78 -0.08", "O 2.09 -3.06 0.24"]}}, "orbital_levels_from_the_vacuum_eV": {"about": "A thin slab's edges differ from a thick crystal's, and may be those of either face. An empty level within 1.2 eV of the vacuum is left out.", "r²SCAN+rVV10": {"clean_slab_over_the_whole_zone": {"highest_filled": -5.7, "lowest_empty": -2.19}, "free_adsorbate": {"highest_filled": -7.23}, "with_the_adsorbate_on_the_mesh": {"highest_filled": -5.87, "lowest_empty": -2.33, "shares_of_those_on_the_adsorbate": [0.0, 0.02]}}, "HSE06": {"clean_slab_over_the_whole_zone": {"highest_filled": -6.37, "lowest_empty": -1.99}, "free_adsorbate": {"highest_filled": -8.21}, "with_the_adsorbate_on_the_mesh": {"highest_filled": -6.55, "lowest_empty": -2.13, "shares_of_those_on_the_adsorbate": [0.0, 0.01]}}}, "runs_below": "They are those on the slab with its adsorbate, and any that ran out of memory. The references' had like inputs, and are left out with their warnings. The first steps were stopped after six on purpose, which the DFT code can call a failure.", "run_times": ["search for poses with the learned potential PET-MAD-S 1.6.0 and D3 (125 atoms): 1,110 s on 16 vCPUs (Intel Xeon).", "r²SCAN+rVV10 first steps from several poses in the DFT code, 4 runs (125 atoms): 320 to 672 s each on 8 vCPUs (AMD EPYC, Intel Xeon).", "r²SCAN+rVV10 relaxation, 5 runs (125 atoms): 58 to 689 s each on 8 vCPUs (AMD EPYC, Intel Xeon).", "relaxations with a learned potential, and not DFT (125 atoms): 38 s on one shared H100.", "r²SCAN+rVV10 forces at displaced structures, for vibrations, in the DFT code (125 atoms): 4,031 s on 8 vCPUs (Intel Xeon).", "run in the DFT code that needed more memory, 5 runs: 139 to 1,330 s each on 8 vCPUs (AMD EPYC, Intel Xeon).", "r²SCAN+rVV10 single point, 3 runs (125 atoms): 145 to 202 s each on 16 vCPUs (AMD EPYC).", "rev-vdW-DF2 and RPBE single points, 2 runs (125 atoms): 47 to 152 s each on 8 vCPUs (AMD EPYC, Intel Xeon).", "HSE06 single point, 2 runs (125 atoms): 644 to 666 s each on 8 vCPUs (AMD EPYC, Intel Xeon).", "ωB97M-V single point, 2 runs (125 atoms): 1,019 to 1,593 s each on 16 vCPUs (AMD EPYC)."]}